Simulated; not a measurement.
{"formula": "CrPd14Ge", "space_group": "P4/mmm", "property": "plasma frequency and Fermi velocity", "method": {"name": "r²SCAN", "program": "The DFT code and BoltzTraP2 26.3.1", "known_error": "In our tests on 28 metals, its plasma frequencies missed the measured ones by 13% in the median and were mostly too high, most of all in the magnets Fe and FeSn, at 1.7 and 2.6 times the measured."}, "notes": ["BoltzTraP2 interpolated the bands from 10115 irreducible k-points. The sums over the Fermi surface are at 300 K, without spin–orbit coupling. The plasma frequency is Drude's, unscreened. All electrons are taken to have one mean free path λ, which isn't calculated. Correlations that make electrons heavier are left out.", "These are the figures of the magnetic order that is given, and can change much with that order.", "The remaining notes are on the crystal's structure and ground state.", "r²SCAN puts the magnetic metals Cr, Fe and Co too low in energy beside many of their compounds, so one that has been made can seem unstable, most of all where that element is among its competing phases.", "r²SCAN can give a metal moments that are too large, or that the real one lacks, and can choose the wrong order."], "structure": {"cell": {"a": 5.545, "c": 7.709}, "sites": [["Cr", "1a", 0, 0, 0], ["Pd", "1b", 0, 0, 0.5], ["Pd", "1d", 0.5, 0.5, 0.5], ["Pd", "2e", 0, 0.5, 0.5], ["Pd", "2f", 0, 0.5, 0], ["Pd", "8r", 0.2507, 0.2507, 0.2435], ["Ge", "1c", 0.5, 0.5, 0]], "relaxed_in": "r²SCAN", "starting_structure": "a calculated one from the Alexandria database"}, "values": {"plasma_frequency_eV": 3.89, "rms_fermi_velocity_1e5_m_per_s": 2.64, "resistivity_times_mean_free_path_1e-16_ohm_m2": 9.85, "lowest_plasma_frequency_eV": 3.54, "highest_plasma_frequency_eV": 4.05, "resistivity_times_mean_free_path_along_best_axis_1e-16_ohm_m2": 9.31, "resistivity_times_mean_free_path_along_worst_axis_1e-16_ohm_m2": 11.1, "spin_polarisation_of_current_percent": -1}, "ground_state": {"method": "r²SCAN", "program": "dft", "energy_above_hull_meV_per_atom": 34, "magnetic_order": "ferromagnetic"}, "notes_on_the_results": {"notes": ["The plasma frequency is 4.05 eV in the ab plane and 3.54 along c, with a root mean square of 3.89.", "The resistivity times λ is 9.31 × 10⁻¹⁶ Ω m² in the ab plane and 11.1 along c, with a harmonic mean of 9.85.", "The mean plasma frequency is 2.74 eV for the majority spin and 2.76 eV for the minority spin, which add in squares. In these sums the two spins have 0.75 and 0.49 states per eV and atom, with root-mean-square velocities of 2.38 and 2.98 × 10⁵ m/s. With one relaxation time, the current's spin polarisation is 1%, in favour of the minority spin."]}, "run_times": {"this_property": ["r²SCAN single point with band energies, 77 runs (16 atoms, 864 k-points, spin-polarised): from 28 s (bands at 40 k-points) to 4.0 min (bands at 251 k-points) on 16 vCPUs, summing to 1.7 h.", "BoltzTraP2, band interpolation and Boltzmann transport, 5 runs (16 atoms): from 7 s (34 bands, 40 irreducible k-points) to 35 s (35 bands, 1,404 irreducible k-points) on 4 vCPUs (Intel Xeon), summing to 82 s.", "BoltzTraP2, band interpolation and Boltzmann transport, 2 runs (16 atoms, 35 bands): 97 s (3,756 irreducible k-points) and 9.2 min (10,115 irreducible k-points) on 32 vCPUs (AMD EPYC).", "Together these used 33 vCPU-hours."]}}